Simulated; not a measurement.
{"formula": "AgAlSi2O6", "space_group": "C2/c", "property": "infrared spectrum", "method": {"name": "r²SCAN, from the harmonic vibrations at Γ and the Born charges", "program": "dft", "known_error": "In our tests of r²SCAN on 200 measured infrared and Raman lines of 41 crystals, half of the frequencies were within 1.6% and nine in ten within 7%, soft ones worst, but no intensity was compared with a measurement."}, "notes": ["By symmetry, the optical modes are 14Ag + 16Bg, seen in Raman spectra alone; and 13Au + 14Bu, seen in infrared spectra alone.", "Only a few kinds of bond are examined in naming a mode's motion, so it may also stretch others.", "The lines are at their harmonic, transverse frequencies. Stability away from Γ wasn't calculated. Intensities are areas, averaged over directions and for a mole of the formula as it's written. A relative one has the largest as 100, and is null where symmetry forbids the line. Brackets give the direction of the field that is absorbed. Only the main shares of the kinetic energy are given.", "The remaining notes are on the crystal's structure and ground state.", "r²SCAN puts Cu's and Ag's filled d levels too high, so such a compound's gap is typically 0.8 to 1.5 eV too narrow, and can close."], "caution": "Some of these results are doubtful; see the notes after them.", "values": {"infrared_active_lines": 27, "strongest_line_cm-1": 955, "its_intensity_km_per_mol": 1400, "total_intensity_km_per_mol": 7329, "highest_polar_longitudinal_frequency_cm-1": 1198, "lines": [{"frequency_cm-1": 49, "symmetry": "Bg", "relative_intensity": null, "raman_active": true, "kinetic_energy": "Ag 99%"}, {"frequency_cm-1": 56, "symmetry": "Ag", "relative_intensity": null, "raman_active": true, "kinetic_energy": "Ag 100%"}, {"frequency_cm-1": 58, "symmetry": "Bg", "relative_intensity": null, "raman_active": true, "kinetic_energy": "O 61%, Ag 26%"}, {"frequency_cm-1": 64, "symmetry": "Bu (⊥ b)", "relative_intensity": 0, "raman_active": false, "kinetic_energy": "Ag 62%, O 21%"}, {"frequency_cm-1": 66, "symmetry": "Au (∥ b)", "relative_intensity": 2, "raman_active": false, "kinetic_energy": "Ag 62%, O 21%"}, {"frequency_cm-1": 80, "symmetry": "Bg", "relative_intensity": null, "raman_active": true, "kinetic_energy": "O 58%, Ag 36%"}, {"frequency_cm-1": 91, "symmetry": "Ag", "relative_intensity": null, "raman_active": true, "kinetic_energy": "O 71%, Si 21%"}, {"frequency_cm-1": 107, "symmetry": "Bu (⊥ b)", "relative_intensity": 0, "raman_active": false, "kinetic_energy": "O 87%"}, {"frequency_cm-1": 114, "symmetry": "Bg", "relative_intensity": null, "raman_active": true, "kinetic_energy": "O 62%, Si 34%"}, {"frequency_cm-1": 141, "symmetry": "Ag", "relative_intensity": null, "raman_active": true, "kinetic_energy": "O 72%, Si 19%"}, {"frequency_cm-1": 179, "symmetry": "Bu (⊥ b)", "relative_intensity": 0, "raman_active": false, "kinetic_energy": "Ag 48%, O 33%"}, {"frequency_cm-1": 183, "symmetry": "Ag", "relative_intensity": null, "raman_active": true, "kinetic_energy": "O 76%, Si 24%"}, {"frequency_cm-1": 204, "symmetry": "Au (∥ b)", "relative_intensity": 0, "raman_active": false, "kinetic_energy": "O 95%"}, {"frequency_cm-1": 210, "symmetry": "Bu (⊥ b)", "relative_intensity": 2, "raman_active": false, "kinetic_energy": "O 93%"}, {"frequency_cm-1": 223, "symmetry": "Bg", "relative_intensity": null, "raman_active": true, "kinetic_energy": "O 58%, Ag 33%"}, {"frequency_cm-1": 237, "symmetry": "Ag", "relative_intensity": null, "raman_active": true, "kinetic_energy": "O 77%, Si 23%"}, {"frequency_cm-1": 248, "symmetry": "Au (∥ b)", "relative_intensity": 0, "raman_active": false, "kinetic_energy": "O 93%"}, {"frequency_cm-1": 275, "symmetry": "Bg", "relative_intensity": null, "raman_active": true, "kinetic_energy": "O 64%, Al 27%"}, {"frequency_cm-1": 280, "symmetry": "Bu (⊥ b)", "relative_intensity": 2, "raman_active": false, "kinetic_energy": "O 87%"}, {"frequency_cm-1": 282, "symmetry": "Au (∥ b)", "relative_intensity": 2, "raman_active": false, "kinetic_energy": "O 76%, Al 16%"}, {"frequency_cm-1": 306, "symmetry": "Bg", "relative_intensity": null, "raman_active": true, "kinetic_energy": "Al 40%, O 38%, Si 22%"}, {"frequency_cm-1": 328, "symmetry": "Ag", "relative_intensity": null, "raman_active": true, "kinetic_energy": "O 77%, Al 16%"}, {"frequency_cm-1": 361, "symmetry": "Bg", "relative_intensity": null, "raman_active": true, "kinetic_energy": "O 97%"}, {"frequency_cm-1": 369, "symmetry": "Bu (⊥ b)", "relative_intensity": 1, "raman_active": false, "kinetic_energy": "O 60%, Al 19%, Si 16%"}, {"frequency_cm-1": 384, "symmetry": "Ag", "relative_intensity": null, "raman_active": true, "kinetic_energy": "O 66%, Al 24%"}, {"frequency_cm-1": 386, "symmetry": "Bu (⊥ b)", "relative_intensity": 28, "raman_active": false, "kinetic_energy": "O 59%, Al 33%"}, {"frequency_cm-1": 389, "symmetry": "Au (∥ b)", "relative_intensity": 29, "raman_active": false, "kinetic_energy": "O 79%"}, {"frequency_cm-1": 399, "symmetry": "Bu (⊥ b)", "relative_intensity": 12, "raman_active": false, "kinetic_energy": "O 58%, Si 27%"}, {"frequency_cm-1": 400, "symmetry": "Ag", "relative_intensity": null, "raman_active": true, "kinetic_energy": "O 81%, Si 18%"}, {"frequency_cm-1": 407, "symmetry": "Bg", "relative_intensity": null, "raman_active": true, "kinetic_energy": "O 78%, Si 16%"}, {"frequency_cm-1": 415, "symmetry": "Au (∥ b)", "relative_intensity": 0, "raman_active": false, "kinetic_energy": "O 82%, Si 18%"}, {"frequency_cm-1": 445, "symmetry": "Au (∥ b)", "relative_intensity": 7, "raman_active": false, "kinetic_energy": "O 89%"}, {"frequency_cm-1": 505, "symmetry": "Ag", "relative_intensity": null, "raman_active": true, "kinetic_energy": "O 87%"}, {"frequency_cm-1": 506, "symmetry": "Bg", "relative_intensity": null, "raman_active": true, "kinetic_energy": "O 92%"}, {"frequency_cm-1": 510, "symmetry": "Bu (⊥ b)", "relative_intensity": 47, "raman_active": false, "kinetic_energy": "O 71%, Si 16%"}, {"frequency_cm-1": 534, "symmetry": "Au (∥ b)", "relative_intensity": 9, "raman_active": false, "kinetic_energy": "O 47%, Si 33%, Al 19%"}, {"frequency_cm-1": 582, "symmetry": "Bg", "relative_intensity": null, "raman_active": true, "kinetic_energy": "Al 45%, Si 35%, O 20%"}, {"frequency_cm-1": 597, "symmetry": "Au (∥ b)", "relative_intensity": 0, "raman_active": false, "kinetic_energy": "Al 34%, Si 33%, O 33%"}, {"frequency_cm-1": 632, "symmetry": "Ag", "relative_intensity": null, "raman_active": true, "kinetic_energy": "Si 62%, O 38%"}, {"frequency_cm-1": 634, "symmetry": "Bu (⊥ b)", "relative_intensity": 13, "raman_active": false, "kinetic_energy": "Si 49%, Al 29%, O 22%"}, {"frequency_cm-1": 696, "symmetry": "Bg", "relative_intensity": null, "raman_active": true, "kinetic_energy": "Al 45%, Si 28%, O 27%"}, {"frequency_cm-1": 708, "symmetry": "Ag", "relative_intensity": null, "raman_active": true, "kinetic_energy": "Al 39%, Si 32%, O 28%"}, {"frequency_cm-1": 731, "symmetry": "Bu (⊥ b)", "relative_intensity": 11, "raman_active": false, "kinetic_energy": "Si 42%, Al 41%, O 17%"}, {"frequency_cm-1": 748, "symmetry": "Bg", "relative_intensity": null, "raman_active": true, "kinetic_energy": "Si 90%", "motion": "stretches Si–O"}, {"frequency_cm-1": 757, "symmetry": "Au (∥ b)", "relative_intensity": 3, "raman_active": false, "kinetic_energy": "Si 90%", "motion": "stretches Si–O"}, {"frequency_cm-1": 927, "symmetry": "Bg", "relative_intensity": null, "raman_active": true, "kinetic_energy": "O 76%, Si 19%", "motion": "stretches Si–O"}, {"frequency_cm-1": 955, "symmetry": "Bu (⊥ b)", "relative_intensity": 100, "raman_active": false, "kinetic_energy": "O 75%, Si 21%", "motion": "stretches Si–O"}, {"frequency_cm-1": 958, "symmetry": "Au (∥ b)", "relative_intensity": 59, "raman_active": false, "kinetic_energy": "O 78%, Si 16%", "motion": "stretches Si–O"}, {"frequency_cm-1": 983, "symmetry": "Ag", "relative_intensity": null, "raman_active": true, "kinetic_energy": "O 72%, Si 27%", "motion": "stretches Si–O"}, {"frequency_cm-1": 1041, "symmetry": "Bu (⊥ b)", "relative_intensity": 92, "raman_active": false, "kinetic_energy": "O 78%, Si 22%", "motion": "stretches Si–O"}, {"frequency_cm-1": 1042, "symmetry": "Ag", "relative_intensity": null, "raman_active": true, "kinetic_energy": "O 78%, Si 22%", "motion": "stretches Si–O"}, {"frequency_cm-1": 1064, "symmetry": "Bg", "relative_intensity": null, "raman_active": true, "kinetic_energy": "O 72%, Si 22%", "motion": "stretches Si–O"}, {"frequency_cm-1": 1097, "symmetry": "Ag", "relative_intensity": null, "raman_active": true, "kinetic_energy": "O 76%, Si 23%", "motion": "stretches Si–O"}, {"frequency_cm-1": 1100, "symmetry": "Bu (⊥ b)", "relative_intensity": 41, "raman_active": false, "kinetic_energy": "O 74%, Si 21%", "motion": "stretches Si–O"}, {"frequency_cm-1": 1105, "symmetry": "Au (∥ b)", "relative_intensity": 3, "raman_active": false, "kinetic_energy": "O 87%", "motion": "stretches Si–O"}, {"frequency_cm-1": 1121, "symmetry": "Bg", "relative_intensity": null, "raman_active": true, "kinetic_energy": "O 88%", "motion": "stretches Si–O"}, {"frequency_cm-1": 1121, "symmetry": "Au (∥ b)", "relative_intensity": 60, "raman_active": false, "kinetic_energy": "O 75%, Si 25%", "motion": "stretches Si–O"}]}, "structure": {"cell": {"a": 9.943, "b": 10.891, "c": 5.254, "beta": 113.27}, "sites": [["Ag", "4e", 0, 0.093, 0.25], ["Al", "4e", 0, 0.7737, 0.25], ["Si", "8f", 0.2013, 0.4184, 0.1791], ["O", "8f", 0.0925, 0.3061, 0.0517], ["O", "8f", 0.1272, 0.125, 0.7018], ["O", "8f", 0.1775, 0.4773, 0.4426]], "relaxed_in": "r²SCAN", "starting_structure": "a calculated one from the Alexandria database"}, "ground_state": {"method": "r²SCAN", "program": "dft", "energy_above_hull_meV_per_atom": 45, "magnetic_order": "none"}, "notes_on_the_results": {"notes": ["The second strongest line, at 1041 cm⁻¹, is 92% as strong as the strongest, so a small error could make them change places.", "The Born charges, as means over directions and each element's atoms, are 1.21 for Ag, 2.75 for Al, 3.38 for Si and −1.79 for O. A line's dipole needn't follow from the mean Born charges, since their principal values run from −3.01 to −1.09 for O."]}, "run_times": {"this_property": ["r²SCAN DFPT Γ-point phonons, permittivity and Born charges with their ground state (20 atoms, 36 k-points, further k-points of its own for the field's response): 57 s on 16 vCPUs (Intel Xeon)."]}}